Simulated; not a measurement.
{"material": "amorphous Sn₆₄Zr₃₀Zn₆ oxide", "nominal_atomic_percent": {"O": 65.99, "Sn": 21.77, "Zn": 2.04, "Zr": 10.2}, "how_its_cells_were_made": "The learned potential PET-MAD-S 1.6 cooled 6 melts of about 98 atoms (starting temperature 3500 to 4200 K) at 82 to 230 K/ps, with its pressure corrected to DFT's, to 45% of their starting temperature, and then to 300 K in a few ps. VASP, in r²SCAN+rVV10 without spin, then relaxed each glass's atoms and volume at 0 K. Springs kept the hot anions from pairing. So fast a quench leaves more disorder than a real glass has, and the composition may really crystallise or unmix.", "cell": "Number 2 of 6. One cell's values scatter about the glass's.", "atoms_in_the_cell": {"O": 64, "Sn": 21, "Zn": 2, "Zr": 10}, "structure": {"method": "A learned potential's quench, last relaxed in r²SCAN+rVV10 by our DFT code.", "cubic_cell_side_angstrom": 10.828, "positions_angstrom": {"O": [[0.06, 0.08, 0.51], [1.46, 10.08, 6.55], [4.85, 4.18, 6.85], [1.93, 8.7, 8.71], [7.25, 0.42, 4.22], [2.62, 5.94, 2.11], [7.44, 8.49, 3.64], [10.67, 7.98, 10.34], [2.06, 0.43, 9.27], [7.59, 7.5, 10.28], [5.27, 2.79, 3.09], [10.72, 3.47, 8.65], [2.56, 8.44, 0.57], [8.95, 8.3, 7.84], [10.18, 10.77, 8.41], [8.21, 1.49, 9.8], [6.68, 5.41, 4.73], [0.14, 6.22, 8.02], [3.31, 6.07, 8.25], [4.85, 1.82, 5.61], [3.81, 3.43, 0.89], [2.91, 0.58, 1.17], [7.13, 1.25, 1.66], [3.92, 4.89, 4.51], [4.48, 0.91, 8.12], [3.05, 8.25, 3.28], [9.51, 2.8, 0.52], [8.43, 9.8, 1.4], [2.84, 3.19, 8.94], [6.73, 9.21, 6.2], [5.03, 7.07, 10.48], [9.97, 1.0, 2.78], [1.6, 2.9, 3.39], [5.72, 6.51, 2.14], [4.81, 7.38, 5.03], [1.36, 2.53, 0.71], [9.31, 3.45, 3.4], [0.09, 8.33, 4.88], [9.48, 0.01, 5.81], [4.45, 8.98, 8.89], [2.12, 4.62, 6.58], [10.31, 2.37, 5.75], [10.67, 5.08, 5.14], [8.9, 5.29, 10.66], [8.89, 6.03, 2.85], [7.06, 10.14, 9.08], [5.19, 1.65, 10.46], [5.02, 10.27, 3.43], [1.94, 10.5, 3.35], [2.28, 7.27, 5.85], [1.9, 1.94, 6.37], [8.3, 5.26, 8.2], [5.87, 6.62, 7.22], [0.35, 5.09, 1.49], [1.91, 5.95, 10.31], [5.93, 4.62, 10.03], [0.06, 8.07, 2.24], [8.75, 6.88, 5.39], [7.04, 0.77, 6.92], [7.17, 4.17, 1.48], [5.46, 9.57, 0.99], [3.86, 9.89, 5.89], [7.12, 3.05, 8.25], [7.65, 3.15, 5.24]], "Sn": [[8.67, 4.92, 4.68], [3.05, 1.89, 10.4], [8.28, 10.04, 7.3], [1.06, 7.0, 1.01], [1.09, 3.5, 5.28], [1.06, 1.03, 2.14], [3.82, 6.02, 6.33], [5.79, 2.75, 1.23], [3.23, 7.44, 9.67], [5.61, 10.81, 5.42], [6.39, 1.26, 8.8], [2.1, 4.06, 1.78], [0.6, 9.8, 9.75], [2.02, 9.04, 4.89], [6.76, 7.36, 5.45], [6.82, 10.13, 2.51], [8.95, 0.84, 0.8], [6.08, 8.78, 10.07], [6.3, 4.88, 8.1], [0.27, 0.8, 6.81], [9.29, 4.41, 1.66]], "Zn": [[3.66, 2.52, 7.18], [0.33, 6.79, 6.16]], "Zr": [[8.83, 1.63, 4.46], [4.2, 6.51, 3.29], [1.52, 4.76, 8.56], [3.22, 10.18, 7.8], [8.92, 3.48, 9.39], [3.58, 9.72, 2.01], [9.44, 7.92, 3.53], [6.66, 5.94, 0.47], [5.59, 3.52, 4.83], [9.34, 6.88, 9.07]]}}, "density": {"method": "The volume that VASP's r²SCAN+rVV10 gave after the learned potential's quench.", "known_error": "It was 4% from the measured density (root mean square) in 45 oxide glasses and dense films.", "g_per_cm3": 5.96}, "thermal_conductivity": {"method": "Calculated by the harmonic theory of Allen and Feldman, in r²SCAN+rVV10 without spin, by our plane-wave PAW DFT code. That relaxed the cell's atoms again at its volume, to 0.003 eV/Å, and found its force constants by perturbation theory, at 500 eV and Γ. They were interpolated to 4×4×4 wavevectors, with the long-ranged forces of the Born charges. A mode's diffusivity sums its couplings to the others by the heat flux, and we gave that sum's delta function a Gaussian's standard deviation of 1.1 meV, which is four spacings of the lower half of the modes. The modes have Bose–Einstein statistics, and the structure is frozen at every temperature. Anharmonicity, the long free paths of sound waves, any electrons' heat and a film's interfaces are left out.", "known_error": "It usually reads low, and it failed its check on films. For about 55 bulk oxide glasses at room temperature, it gave a median 0.8 of the measured value, and 0.65 to 1.1 for eight in ten. About a quarter of those were measured as diffusivities, which we multiplied by our own heat capacities. For 19 oxide and nitride films the median was 0.8 too, but that range was 0.5 to 1.6, and it predicted the changes between one laboratory's films no better than assuming none. In–Zn and In–Ga–Zn oxides read 0.45 to 0.75, and no oxide of Hf or Zr could be checked. Other temperatures are nearly unchecked, and the cold values can be much lower still, as Si₃N₄'s was at 100 K.", "at_300_k_w_per_m_k": 0.842, "along_x_y_and_z_at_300_k_w_per_m_k": [0.885, 0.86, 0.782], "by_temperature_w_per_m_k": {"100 K": 0.431, "150 K": 0.59, "200 K": 0.704, "250 K": 0.785, "300 K": 0.842, "400 K": 0.914, "500 K": 0.954, "600 K": 0.978}}, "dielectric_response": {"method": "Perturbation theory in r²SCAN+rVV10 by our DFT code, on a shifted 2×2×2 mesh, with the ions' part from the harmonic modes at Γ. One soft mode can dominate that part in a cell.", "known_error": "These weren't themselves checked against measurements. In 356 oxide cells both constants were a median 2% above those of a method in VASP, whose static constant erred by about 25% against measured oxides. That one was 1.6 to 1.8 times too high for five of nine films with much La or Zr, and only 0.4 to 0.6 of the four highest measured constants, those of Nb₂O₅, SrTa₂O₆, LaLuO₃ and a bismuth borate.", "electronic_dielectric_constant": 4.21, "static_dielectric_constant": 13.6, "mean_born_charges_e": {"O": -2.21, "Sn": 4.17, "Zn": 2.34, "Zr": 4.91}}, "notes_on_the_results": {"remarks": ["1 of the 6 melts showed Bragg peaks at first, and ended amorphous only when cooled again, faster."]}, "run_times": ["r²SCAN+rVV10 relaxation, perturbation theory with a field and Allen–Feldman sums in our DFT code (97 atoms): 614 s on 16 vCPUs (AMD EPYC)."]}